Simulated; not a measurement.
{"formula": "Ca2PbCoCl8", "space_group": "P2/m", "property": "relaxed structure and formation energy", "method": {"name": "r²SCAN+U+rVV10 (U = 2.3 eV on Co)", "program": "dft", "known_error": "On oxides and halides with a U in our tests, it missed measured formation enthalpies by 0.03 eV per atom and volumes by 2% on average. Its competing phases and elements may have used any of our builds. Put on one zero, their energies agreed within 0.13 meV per atom in nine of ten, but about one magnetic run in fifty ended in another state."}, "notes": ["A learned potential took the relaxation's first steps, and DFT finished it. No distortion of lower symmetry was looked for, except any that an order of spins or orbitals brings, so the crystal may be unstable against one.", "The values with spin–orbit coupling rest on a further run, with no atom moved and the spins started along c. All the others leave it out. In our tests on four compounds of Pb, formation energies lay 0.12 eV per atom below measured enthalpies on average without the coupling, and 0.03 below with it.", "The hull is built from a list of measured and predicted phases of these elements, in the same method. Most of those were relaxed by a learned potential and then loosely by DFT, which in a few left the potential's cell as it was.", "The energies of the metals with a U, and of O₂, F₂ and Cl₂, each have a shift that is fitted to measured formation enthalpies.", "A label such as Cl1 counts that element's sites, in the structure's order.", "The formation energy is relative to fcc Ca, fcc Pb, Co's fitted energy and Cl₂'s fitted energy.", "Our list of phases has no other structure of this formula, so none was compared.", "Its gap is called direct or indirect in the zone of the magnetic cell, which is twice as large as the crystal's primitive cell and folds its bands.", "In our tests on five chlorides and bromides, the gap in r²SCAN with a U was up to 1.5 eV too narrow.", "r²SCAN+U+rVV10 can choose the wrong magnetic order, or give one to a crystal that really has none."], "caution": "Some of these results are doubtful; see the notes after them.", "structure": {"cell": {"a": 6.048, "b": 8.198, "c": 6.366, "beta": 90.4}, "sites": [["Ca", "2i", 0, 0.2635, 0], ["Pb", "1g", 0.5, 0, 0.5], ["Co", "1h", 0.5, 0.5, 0.5], ["Cl", "2m", 0.2334, 0, 0.8634], ["Cl", "2n", 0.2565, 0.5, 0.8222], ["Cl", "4o", 0.269, 0.2841, 0.3463]], "relaxed_in": "r²SCAN+U+rVV10 (U = 2.3 eV on Co)", "before_relaxation": {"source": "a calculated one from the Alexandria database", "space_group": "P2/m", "cell": {"a": 6.19, "b": 8.295, "c": 6.452, "beta": 90.66}, "sites": [["Ca", "2i", 0, 0.2646, 0], ["Pb", "1g", 0.5, 0, 0.5], ["Co", "1h", 0.5, 0.5, 0.5], ["Cl", "2m", 0.2165, 0, 0.848], ["Cl", "2n", 0.2417, 0.5, 0.8096], ["Cl", "4o", 0.2853, 0.2863, 0.3358]]}}, "values": {"formation_energy_eV_per_atom": -1.922, "energy_above_hull_meV_per_atom": 57, "band_gap_eV": 2.91, "gap_is_direct": true, "least_direct_gap_eV": 2.91, "density_g_per_cm3": 3.31, "volume_Å3_per_atom": 26.3, "magnetic_order": "antiferromagnetic", "kind_of_order_is_decided_in_this_method": true, "net_moment_μB_per_formula_unit": 0.0, "formation_energy_with_spin_orbit_eV_per_atom": -1.896, "band_gap_with_spin_orbit_eV": 2.87, "dimensions_of_bonding": 3, "is_polar": false, "nearest_neighbours_Å": {"Co–Cl": 2.45, "Ca–Cl": 2.73, "Pb–Cl": 2.83}, "neighbours": {"Ca": "6 Cl (4 at 2.73 and 2 at 2.74 Å) [CaCl₆ octahedron, angles 75 to 98°]", "Pb": "6 Cl (2 at 2.83 and 4 at 2.88 Å) [PbCl₆ octahedron, angles 72 to 108°]", "Co": "6 Cl (4 at 2.45 and 2 at 2.53 Å) [CoCl₆ octahedron]", "Cl1": "2 Ca at 2.73 Å and 1 Pb at 2.83 Å", "Cl2": "1 Co at 2.53 Å and 2 Ca at 2.73 Å", "Cl3": "1 Co at 2.45 Å, 1 Ca at 2.74 Å and 1 Pb at 2.88 Å"}, "shortest_distances_of_other_pairs_Å": {"Ca–Ca": 3.88}, "lowest_mixture_of_other_formulas": [{"formula": "CaCl2", "space_group": "Pbca", "share_of_atoms": 0.5, "formation_energy_eV_per_atom": -2.734, "structure_is_by_analogy": true}, {"formula": "CoCl2", "space_group": "R-3m", "share_of_atoms": 0.25, "formation_energy_eV_per_atom": -1.06, "structure_is_from": "the Materials Project"}, {"formula": "PbCl2", "space_group": "Pnma", "share_of_atoms": 0.25, "formation_energy_eV_per_atom": -1.389, "structure_is_from": "the Materials Project"}], "energy_above_that_mixture_meV_per_atom": 57}, "notes_on_the_results": {"notes": ["The lowest orders that were compared lie within 1 meV per magnetic atom of each other, so in this method the crystal would order only below about 10 K, if at all, unless other pairs of spins couple more strongly.", "Through its 6 Cl, Ca shares edges with 2 Ca, and corners with 4 Pb and 4 Co. Through its 6 Cl, Pb shares edges with 2 Co, and corners with 8 Ca. Through its 6 Cl, Co shares edges with 2 Pb, and corners with 8 Ca.", "The CaCl₂ in the mixture lies 10 meV per atom below a measured form, which is in space group Pnnm (COD 1011280).", "Occupations of the d shells' natural orbitals, out of 1 for each spin, with U = 2.3 eV on Co: Co, majority 1.00 × 5 and minority 1.00 × 2, 0.13, 0.11, 0.04.", "The electrons with a U may settle in several states, and this is the lowest that a search found in this cell."]}, "run_times": {"relaxation_and_ground_state": ["The learned potential PET-OMat, first guess at the structure, which DFT may not use (12 atoms): 12 s on 4 vCPUs (AMD EPYC).", "r²SCAN+U+rVV10 single point, 7 runs (12 atoms): from 5 s (24 k-points, light settings) to 18 s (36 k-points, spin-polarised) on 4 vCPUs (AMD EPYC), summing to 71 s.", "r²SCAN+U+rVV10 single point, 12 runs (spin-polarised): from 5 s (24 atoms, 12 k-points, light settings) to 14 s (24 atoms, 63 k-points) on 16 vCPUs, summing to 91 s.", "r²SCAN+U+rVV10 search for the lowest filling of the orbitals, 2 runs (spin-polarised, light settings): 24 s (24 atoms, 6 k-points) and 39 s (12 atoms, 8 k-points) on 4 vCPUs (AMD EPYC).", "r²SCAN+U+rVV10 relaxation (12 atoms, 36 k-points, spin-polarised, 5 steps): 10 s on 16 vCPUs (AMD EPYC).", "r²SCAN+U+rVV10 single point with band energies, 3 runs (24 atoms, spin-polarised): from 12 s (63 k-points, bands at 5 k-points) to 61 s (63 k-points, bands at 48 k-points) on 16 vCPUs, summing to 92 s.", "r²SCAN+U+rVV10+SOC single point with band energies (24 atoms, 12 k-points, bands at 9 k-points): 24 s on 16 vCPUs (AMD EPYC).", "Together these used 68 vCPU-minutes."]}}